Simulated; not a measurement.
{"formula": "LaAgSn", "space_group": "P6_3/mmc", "property": "relaxed structure and formation energy", "method": {"name": "r²SCAN", "program": "dft", "known_error": "On alloys and other crystals with few anions or none in our tests, it missed measured formation enthalpies by 0.05 eV per atom and volumes by 1.5% on average. Its competing phases and elements may have used any of our builds. Put on one zero, their energies agreed within 0.13 meV per atom in nine of ten, but about one magnetic run in fifty ended in another state."}, "notes": ["A learned potential took the relaxation's first steps, and DFT finished it. No distortion of lower symmetry was looked for, except any that an order of spins or orbitals brings, so the crystal may be unstable against one.", "The values with spin–orbit coupling rest on a further run, with no atom moved. All the others leave it out.", "The hull is built from a list of measured and predicted phases of these elements, in the same method. Most of those were relaxed by a learned potential and then loosely by DFT, which in a few left the potential's cell as it was.", "In our tests the cohesive energies of 22 transition metals missed by 0.4 eV per atom on average, and a compound carries its elements' errors in proportion.", "The states at the Fermi level are averaged over about 0.1 eV.", "The formation energy is relative to double hcp La, fcc Ag and grey Sn.", "r²SCAN puts grey tin, the reference for Sn, about 0.1 eV per atom too far below white tin, the metal (against the real difference in Mehl et al., arXiv:2010.07168). So a metal's formation energy can be about 0.1 eV too high for each Sn atom, as our fit to measured intermetallics also finds, with a wide scatter. That changes its energy above the hull only where elemental Sn is a competing phase."], "structure": {"cell": {"a": 4.78, "c": 8.254}, "sites": [["La", "2a", 0, 0, 0], ["Ag", "2c", "1/3", "2/3", 0.25], ["Sn", "2d", "1/3", "2/3", 0.75]], "relaxed_in": "r²SCAN", "before_relaxation": {"source": "a guess, made by putting other elements into another crystal's structure, and relaxing or resizing it with learned potentials", "space_group": "P6_3/mmc", "cell": {"a": 4.753, "c": 8.302}, "sites": [["La", "2a", 0, 0, 0], ["Ag", "2c", "1/3", "2/3", 0.25], ["Sn", "2d", "1/3", "2/3", 0.75]]}}, "values": {"formation_energy_eV_per_atom": -0.708, "energy_above_hull_meV_per_atom": 14, "cohesive_energy_eV_per_atom": 4.06, "band_gap_eV": 0.0, "states_at_fermi_level_per_eV_per_atom": 0.17, "unenhanced_sommerfeld_coefficient_mJ_per_K2_per_mol_of_atoms": 0.4, "density_g_per_cm3": 7.43, "volume_Å3_per_atom": 27.22, "magnetic_order": "none", "formation_energy_with_spin_orbit_eV_per_atom": -0.71, "band_gap_with_spin_orbit_eV": 0.0, "states_at_fermi_level_with_spin_orbit_per_eV_per_atom": 0.17, "dimensions_of_bonding": 3, "is_polar": false, "nearest_neighbours_Å": {"Ag–Sn": 2.76, "La–Ag": 3.45}, "neighbours": {"La": "6 Ag at 3.45 Å and 6 Sn at 3.45 Å", "Ag": "3 Sn at 2.76 Å and 6 La at 3.45 Å", "Sn": "3 Ag at 2.76 Å and 6 La at 3.45 Å"}, "lowest_mixture_of_other_formulas": [{"formula": "La3Ag4Sn4", "space_group": "Immm", "share_of_atoms": 0.649, "formation_energy_eV_per_atom": -0.645, "structure_is_from": "the Materials Project"}, {"formula": "La4Sn3", "space_group": "I-43d", "share_of_atoms": 0.227, "formation_energy_eV_per_atom": -0.931, "structure_is_by_analogy": true}, {"formula": "La14Ag51", "space_group": "P-6", "share_of_atoms": 0.124, "formation_energy_eV_per_atom": -0.253, "structure_is_from": "the Materials Project"}], "energy_above_that_mixture_meV_per_atom": -46}, "notes_on_the_results": {"notes": ["The crystal lies 14 meV per atom above another structure of this formula, one built by analogy with a form of PrAgSn, in space group P6_3mc. That structure has a formation energy of −0.722 eV per atom and 26.8 Å³ per atom, and is listed with 6 atoms in its primitive cell. On its own mesh of k-points, that structure's gap is zero in r²SCAN.", "The relaxed crystal is itself among the listed phases, one built by analogy with a form of LaCuSn.", "No lower state came from starting with parallel spins.", "Its electrons could fill whole bands, but these overlap the next by at least 0.83 eV."]}, "run_times": {"relaxation_and_ground_state": ["The learned potential PET-MAD, first guess at the structure, which DFT may not use (6 atoms): 18 s on 4 vCPUs (AMD EPYC).", "r²SCAN single point, 5 runs (6 atoms): from 6 s (320 k-points, light settings) to 13 s (726 k-points) on 4 vCPUs (AMD EPYC), summing to 46 s.", "r²SCAN relaxation (6 atoms, 320 k-points, 5 steps): 13 s on 4 vCPUs (AMD EPYC).", "r²SCAN single point with band energies (6 atoms, 320 k-points, bands at 128 k-points): 15 s on 4 vCPUs (AMD EPYC).", "r²SCAN single point with density of states (6 atoms, 144 k-points, 1,152-point k-mesh for the density of states): 16 s on 4 vCPUs (AMD EPYC).", "r²SCAN+SOC single point with density of states (6 atoms, 144 k-points, 1,152-point k-mesh for the density of states): 14 s on 16 vCPUs (AMD EPYC).", "Together these used 11 vCPU-minutes."]}}